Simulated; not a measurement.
{"formula": "BaSr3Ir2", "space_group": "C2/m", "property": "relaxed structure and formation energy", "method": {"name": "r²SCAN+rVV10", "program": "dft", "known_error": "On layered crystals in our tests, it missed measured formation enthalpies by 0.08 eV per atom and volumes by 1.9% on average. Its competing phases and elements may have used any of our builds. Put on one zero, their energies agreed within 0.13 meV per atom in nine of ten, but about one magnetic run in fifty ended in another state."}, "notes": ["A learned potential took the relaxation's first steps, and DFT finished it. No distortion of lower symmetry was looked for, except any that an order of spins or orbitals brings, so the crystal may be unstable against one.", "The values with spin–orbit coupling rest on a further run, with no atom moved and the spins started along c. All the others leave it out.", "The hull is built from a list of measured and predicted phases of these elements, in the same method. Most of those were relaxed by a learned potential and then loosely by DFT, which in a few left the potential's cell as it was.", "In our tests the cohesive energies of 22 transition metals missed by 0.4 eV per atom on average, and a compound carries its elements' errors in proportion.", "The states at the Fermi level are averaged over about 0.1 eV.", "A label such as Sr1 counts that element's sites, in the structure's order.", "The formation energy is relative to bcc Ba, fcc Sr (ferromagnetic in r²SCAN+rVV10, unlike the real metal; the moments lower that metal by about 8 meV per Sr atom) and fcc Ir.", "Our list of phases has no other structure of this formula, so none was compared."], "caution": "Some of these results are doubtful; see the notes after them.", "values": {"formation_energy_eV_per_atom": -0.188, "energy_above_hull_meV_per_atom": 36, "cohesive_energy_eV_per_atom": 4.06, "band_gap_eV": 0.0, "states_at_fermi_level_per_eV_per_atom": 0.66, "unenhanced_sommerfeld_coefficient_mJ_per_K2_per_mol_of_atoms": 1.56, "density_g_per_cm3": 5.67, "volume_Å3_per_atom": 38.3, "magnetic_order": "ferrimagnetic", "kind_of_order_is_decided_in_this_method": false, "net_moment_μB_per_formula_unit": 0.05, "formation_energy_with_spin_orbit_eV_per_atom": -0.182, "band_gap_with_spin_orbit_eV": 0.0, "states_at_fermi_level_with_spin_orbit_per_eV_per_atom": 0.66, "dimensions_of_bonding": 2, "is_polar": false, "nearest_neighbours_Å": {"Ir–Ir": 2.42, "Sr–Ir": 2.97, "Ba–Ir": 3.13}, "neighbours": {"Ba": "4 Ir (1 at 3.13, 2 at 3.48 and 1 at 3.59 Å) and 6 Sr (2 at 3.90, 2 at 4.02 and 2 at 4.08 Å)", "Sr1": "4 Ir (1 at 3.04, 2 at 3.40 and 1 at 3.57 Å), 2 Ba at 3.90 Å and 4 Sr (2 at 3.91 and 2 at 4.02 Å)", "Sr2": "3 Ir (1 at 3.01 and 2 at 3.37 Å), 3 Sr (2 at 4.02 and 1 at 4.11 Å) and 2 Ba at 4.02 Å", "Sr3": "3 Ir (1 at 2.97 and 2 at 3.36 Å) and 2 Sr at 3.91 Å", "Ir1": "2 Ir at 2.42 Å (139° apart), 6 Sr at 2.97 to 3.40 Å and 1 Ba at 3.59 Å", "Ir2": "2 Ir at 2.42 Å (139° apart), 4 Sr (1 at 3.01, 2 at 3.37 and 1 at 3.57 Å) and 3 Ba (1 at 3.13 and 2 at 3.48 Å)"}, "lowest_mixture_of_other_formulas": [{"formula": "SrIr", "space_group": "P6_3/mmc", "share_of_atoms": 0.533, "formation_energy_eV_per_atom": -0.297, "structure_is_by_analogy": true}, {"formula": "Sr6Ir", "space_group": "Pnma", "share_of_atoms": 0.272, "formation_energy_eV_per_atom": -0.128, "structure_is_from": "Alexandria"}, {"formula": "Ba6Ir", "space_group": "Pnma", "share_of_atoms": 0.194, "formation_energy_eV_per_atom": -0.159, "structure_is_from": "Alexandria"}], "energy_above_that_mixture_meV_per_atom": 36}, "structure": {"cell": {"a": 18.538, "b": 4.526, "c": 12.311, "beta": 117.14}, "sites": [["Ba", "4i", 0.1583, 0, 0.2392], ["Sr", "4i", 0.1665, 0, 0.7474], ["Sr", "4i", 0.4104, 0, 0.5546], ["Sr", "4i", 0.4109, 0, 0.0685], ["Ir", "4i", 0.2396, 0, 0.0242], ["Ir", "4i", 0.2402, 0, 0.5249]], "relaxed_in": "r²SCAN+rVV10", "before_relaxation": {"source": "a calculated one from the Alexandria database", "space_group": "C2/m", "cell": {"a": 18.784, "b": 4.542, "c": 12.821, "beta": 119.61}, "sites": [["Ba", "4i", 0.1573, 0, 0.2411], ["Sr", "4i", 0.165, 0, 0.7517], ["Sr", "4i", 0.4098, 0, 0.5543], ["Sr", "4i", 0.4109, 0, 0.0671], ["Ir", "4i", 0.24, 0, 0.025], ["Ir", "4i", 0.2405, 0, 0.5256]]}}, "notes_on_the_results": {"notes": ["The strongest bonds, judged by their lengths, form layers, and the shortest contact between those is Sr–Sr at 4.11 Å.", "The relaxed crystal is itself among the listed phases, one from Alexandria.", "The magnetic order is undecided, since a rougher run with opposed spins, which are slight within the atomic spheres, ended near or below parallel spins and wasn't followed up. DFT often gives a metal weak moments that the real one lacks, so this one's may not be real.", "The Sr–Sr contact of 4.11 Å isn't counted as a bond, but is at most 5% longer than the bonds in Sr metal, so the crystal's bonding may well be three-dimensional after all."]}, "run_times": {"relaxation_and_ground_state": ["The learned potential PET-MAD, first guess at the structure, which DFT may not use (12 atoms): 14 s on 4 vCPUs (AMD EPYC).", "r²SCAN+rVV10 single point (12 atoms, 24 k-points, spin-polarised): 73 s on 4 vCPUs (AMD EPYC).", "r²SCAN+rVV10 single point, 10 runs (light settings): from 8 s (12 atoms, 81 k-points) to 1.7 min (24 atoms, 48 k-points, spin-polarised) on 16 vCPUs (AMD EPYC), summing to 6.5 min.", "r²SCAN+rVV10 relaxation, 5 runs (12 atoms): from 21 s (96 k-points, 6 steps) to 2.0 min (225 k-points, spin-polarised, 4 steps) on 16 vCPUs (AMD EPYC), summing to 6.0 min.", "r²SCAN+rVV10 single point with band energies (12 atoms, 225 k-points, bands at 157 k-points, spin-polarised): 1.7 min on 16 vCPUs (AMD EPYC).", "r²SCAN+rVV10 single point with density of states (12 atoms, 54 k-points, 432-point k-mesh for the density of states, spin-polarised): 48 s on 16 vCPUs (AMD EPYC).", "r²SCAN+rVV10+SOC single point with density of states (12 atoms, 54 k-points, 432-point k-mesh for the density of states): 2.7 min on 16 vCPUs (AMD EPYC).", "Together these used 4.8 vCPU-hours."]}}